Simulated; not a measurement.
{"formula": "HfO2", "space_group": "C2/m", "property": "orbital make-up of the electronic states", "method": {"name": "r²SCAN, with Löwdin's projections of the states", "program": "our DFT code", "known_error": "In our tests on 61 crystals, our DFT code and VASP agreed within 0.05 eV on a centre and 1 point on a share nine times in ten, but another choice of orbitals often changes a share by 10 to 60% of itself, and typically moves a centre by 0.1 eV, or by 0.3 for an early metal's d and 0.7 for a metal's p."}, "notes": ["Our DFT code projects the states on free atoms' orbitals, made orthogonal by Löwdin's method, and our own script averages over energy, so counts and shares are approximate.", "A shell's centre is the mean energy of the middle 80% of its filled states, over all its element's atoms, and its marks are the means around their 10% and 90% points. Its count includes its share of the bonds, so a formally empty shell has one too.", "What a shell has below the lowest energy that is counted, as in the 2s bands of N, O and F, is left out, so its count can be short.", "Energies are from the valence-band top, and states are counted down to −12 eV. A shell may have gaps between its marks, so its centre is a mean and needn't be a level. Weight in a distant band can pull a mark far out, and the centre too.", "The shares of the highest filled and the lowest empty state are means over any states that are degenerate with them. Those within 0.3 eV can differ, since a flatter band nearby can outweigh that state.", "The rest of the states lies in shells that aren't named, such as most elements' outer s, or in no orbital, as between the atoms. Most metals' empty p shells aren't projected on, so their neighbours' counts and shares take in part of that weight.", "These states are calculated without spin–orbit coupling, which would split Hf 5d.", "The remaining notes are on the crystal's structure and ground state.", "The gap in r²SCAN is typically 20 to 30% too narrow, by our tests."], "values": {"filled_shells": {"Hf 5d": {"electrons_per_atom": 1.7, "centre_eV": -2.96, "lower_mark_eV": -4.1, "upper_mark_eV": -1.4}, "O 2p": {"electrons_per_atom": 4.9, "centre_eV": -1.99, "lower_mark_eV": -3.8, "upper_mark_eV": -0.5}}, "shares_within_0.3_eV_of_the_valence_band_top_percent": {"O 2p": 96, "Hf 5d": 2, "the rest": 2}, "shares_within_0.3_eV_of_the_conduction_band_bottom_percent": {"Hf 5d": 89, "O 2p": 9, "the rest": 2}, "shares_of_the_highest_filled_state_percent": {"O 2p": 98, "the rest": 2}, "shares_of_the_lowest_empty_state_percent": {"Hf 5d": 89, "O 2p": 9, "the rest": 2}}, "structure": {"cell": {"a": 6.068, "b": 8.866, "c": 5.677, "beta": 121.26}, "sites": [["Hf", "2a", 0, 0, 0], ["Hf", "4h", 0, 0.1821, 0.5], ["O", "4i", 0.1762, 0, 0.7697], ["O", "8j", 0.2047, 0.1701, 0.2862]], "relaxed_in": "r²SCAN", "starting_structure": "a calculated one from the Alexandria database"}, "ground_state": {"method": "r²SCAN", "program": "our DFT code", "energy_above_hull_meV_per_atom": 121, "magnetic_order": "none"}, "notes_on_the_results": {"notes": ["The remaining notes are on the crystal's structure and ground state.", "The crystal lies 121 meV per atom above another structure of this formula, a measured one (COD 1528988) in space group P2_1/c."]}, "run_times": {"this_property": ["Our DFT code, r²SCAN single point with density of states (9 atoms, 180 k-points, 2,028-point k-mesh for the density of states): 23 s on 16 vCPUs (AMD EPYC)."]}}